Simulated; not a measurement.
{"formula": "NaCu3MnS4", "space_group": "P-43m", "property": "Bader charges", "method": {"name": "r²SCAN, with Bader's analysis of the density", "program": "our DFT code", "known_error": "In our tests on over 100 crystals, our DFT code's and VASP's mean charges of an element differed by 0.01 e in the median, and by about 0.3 e at most, in perchlorates, where our DFT code's match a calculation with all the electrons."}, "notes": ["A Bader charge is not an oxidation state: in a salt it's usually smaller, and in an alloy it also counts how the atoms share the space.", "Our own script averages the atoms' charges, and gives any maximum of the density on a bond between two like atoms of a non-metal or metalloid to those atoms.", "Electrons between the atoms, as in an electride, count as an atom's unless the density has a maximum there.", "The remaining notes are on the crystal's structure and ground state.", "r²SCAN can give a metal moments that are too large, or that the real one lacks, and can choose the wrong order."], "caution": "The crystal's structure or ground state is in some doubt; see the notes after the results.", "structure": {"cell": {"a": 5.572}, "sites": [["Na", "1a", 0, 0, 0], ["Cu", "3c", 0, 0.5, 0.5], ["Mn", "1b", 0.5, 0.5, 0.5], ["S", "4e", 0.2704, 0.2704, 0.2704]], "relaxed_in": "r²SCAN", "starting_structure": "a calculated one, made by putting other elements into a structure from the Materials Project or the Crystallography Open Database and relaxing it with the learned potential PET-OMat"}, "values": {"mean_charges_e": {"Na": 0.85, "Cu": 0.57, "Mn": 1.15, "S": -0.93}, "mean_basin_volumes_Å3": {"Na": 9.4, "Cu": 14.5, "Mn": 10.2, "S": 27.5}}, "ground_state": {"method": "r²SCAN", "program": "our DFT code", "energy_above_hull_meV_per_atom": 65, "magnetic_order": "ferromagnetic"}, "notes_on_the_results": {"notes": ["The remaining notes are on the crystal's structure and ground state.", "The Mn ions lie on a symmetry axis and, by a rough count from the net moment, may have their d level partly filled. Uniform strains that split it led to no clearly lower state, but no run started from a Jahn–Teller distortion that alternates from ion to ion. So r²SCAN could have missed a gap that needs such a distortion, or an order of the orbitals or charges."]}, "run_times": {"this_property": ["Our DFT code, r²SCAN single point with Bader charges (9 atoms, 686 k-points, spin-polarised): 1.9 min on 4 vCPUs (Intel Xeon)."]}}